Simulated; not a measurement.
{"formula": "PrFeO3", "space_group": "Pnma", "property": "Bader charges", "method": {"name": "r²SCAN+U (U = 2.5 eV on Fe), with Bader's analysis of the density", "program": "our DFT code", "known_error": "In our tests on ten compounds of lanthanides with 4f in the core, our DFT code's charge on the lanthanide was 0.03 to 0.08 e higher than VASP's, and no other element's differed by more."}, "notes": ["A Bader charge is not an oxidation state: in a salt it's usually smaller, and in an alloy it also counts how the atoms share the space.", "Our own script averages the atoms' charges, and gives any maximum of the density on a bond between two like atoms of a non-metal or metalloid to those atoms.", "The remaining notes are on the crystal's structure and ground state.", "Pr is calculated as trivalent, with its 4f electrons held in the core, so their moment and levels are left out. Its PAW file is pslibrary's, regenerated with an added f projector that was set by agreement with VASP.", "Pr's filled 4f level can really lie above the anions' bands, and narrow the gap greatly.", "In our tests on oxides, the gap in r²SCAN with a U missed measured ones by 0.5 eV on average, and was about as often too wide as too narrow.", "r²SCAN+U can choose the wrong magnetic order, or give one to a crystal that really has none."], "structure": {"cell": {"a": 5.612, "b": 7.827, "c": 5.503}, "sites": [["Pr", "4c", 0.0463, 0.25, 0.489], ["Fe", "4a", 0, 0, 0], ["O", "4c", 0.4794, 0.25, 0.5824], ["O", "8d", 0.2106, 0.5442, 0.711]], "relaxed_in": "r²SCAN+U (U = 2.5 eV on Fe)", "starting_structure": "a measured one from the Crystallography Open Database"}, "values": {"mean_charges_e": {"Pr": 2.22, "Fe": 1.89, "O": -1.37}, "mean_basin_volumes_Å3": {"Pr": 16.4, "Fe": 7.3, "O": 12.2}}, "ground_state": {"method": "r²SCAN+U", "program": "our DFT code", "energy_above_hull_meV_per_atom": 0, "magnetic_order_without_4f_moments": "antiferromagnetic"}, "run_times": {"this_property": ["Our DFT code, r²SCAN+U single point with Bader charges (20 atoms, 150 k-points, spin-polarised): 38 s on 16 vCPUs (AMD EPYC)."]}}